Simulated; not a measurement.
{"title": "Co-reactant's ligand exchange, on amorphous Ta₂O₅ with 4.7 OH per nm²: first Ti(NMe₂)₄ binds at O–H and loses NMe₂ as HNMe₂; and in this step H₂O replaces the grafted group's NMe₂ with OH, releasing HNMe₂", "sort": "co-reactant's ligand exchange", "process": "Steps of this sort occur in a co-reactant's half-cycle of atomic layer deposition. These molecules and this surface are one of many combinations that were calculated for comparison, and need not be a working process.", "equation": "O–Ti(NMe₂)₃* + H₂O → O–Ti(NMe₂)₂(OH)* + HNMe₂", "notation": "A star marks what is bound to the surface. The atoms before a grafted atom count the surface's hydrogens that its ligands have taken, and it may be bonded to more. NMe₂ is dimethylamido.", "surface": "amorphous Ta₂O₅ with 4.7 OH per nm², carrying the product of O–H* + Ti(NMe₂)₄ → O–Ti(NMe₂)₃* + HNMe₂. Its Ti atom is bonded to two O and one OH of the face's own", "molecules": ["Ti(NMe₂)₄, tetrakis(dimethylamido)titanium (TDMAT)", "H₂O, water", "HNMe₂, dimethylamine"], "series": [{"series": "on several surfaces: first Ti(NMe₂)₄ binds at X–H and loses NMe₂ as HNMe₂; and in this step H₂O replaces the grafted group's NMe₂ with OH, releasing HNMe₂", "what_changes": "the surface", "here": "amorphous Ta₂O₅ with 4.7 OH per nm²"}, {"series": "on amorphous Ta₂O₅ with 4.7 OH per nm²: first M(NMe₂)₄ binds at O–H and loses NMe₂ as HNMe₂; and in this step H₂O replaces the grafted group's NMe₂ with OH, releasing HNMe₂", "what_changes": "the central atom M", "here": "Ti"}, {"series": "on amorphous Ta₂O₅ with 4.7 OH per nm²: first TiL₄ binds at O–H and loses L as HL; and in this step H₂O replaces the grafted group's L with OH, releasing HL", "what_changes": "the ligand L", "here": "NMe₂"}], "method": {"slab": "The slab was cut from a glass that the learned potential PET-MAD-S 1.6 quenched from the melt, and that r²SCAN+rVV10 relaxed to zero stress. Its lower part is held, and carries three split water molecules. That potential placed the water, and annealed the slab, and r²SCAN+rVV10 then chose among several forms. This is one patch of 1.3 nm² of one glass, whose sites differ from each other and from other patches'. For this record DFT relaxed all but the 49 held atoms of the slab's 129 (Ta₂₄TiC₆H₂₉N₃O₆₆), in a periodic cell of 11.13 by 11.42 Å at 92° (1.27 nm²) that is 30 Å high.", "dft": "Plane-wave PAW DFT in our DFT code, with a cutoff of 540 eV (around which the plane waves fade out), the Γ point alone, Gaussian smearing of 0.01 eV and a dipole correction. Each gas is one molecule in a box, at the same cutoff. Structures were converged on r²SCAN+rVV10's own forces, to 0.03 eV/Å unless a doubt says otherwise, by our optimiser, in which a learned potential only chooses the next point. Each energy is then a single point with a search for lower electronic states, magnetic ones included. The values in HSE06-D3(BJ), rev-vdW-DF2, RPBE and ωB97M-V are such single points on r²SCAN+rVV10's structures, and not those methods' own minima or saddles. RPBE has no dispersion term, so can put a state that dispersion binds, as it does a large adsorbed molecule, far too high.", "search": "Paths were searched with the potential PET-MAD (PET-MAD-S 1.6, learned from r²SCAN without spin), with D3(BJ) added. From 12 choices of reacting atoms it relaxed 288 poses with the bonds half made, tried to climb from 34 of them to saddles, and drove the bonds from 20 other starts, and found 32 paths, repeats included. The choices were of these sorts: at the grafted Ti, with the molecule's hydrogen going straight to the NMe₂; at the grafted Ti, with the molecule's proton passed on by an OH bonded to two Ta; at the grafted Ti, with the molecule's proton passed on by an OH bonded to one Ta; at the grafted Ti, with the molecule's proton passed on by an OH bonded to one Ta and one Ti. A second learned potential made 168 further searches for saddles and relaxed 200 poses of the adsorbed gas. 5 of the lowest paths were then tried in DFT. The record gives one that runs downhill from the gas if there is one, and otherwise the lowest, preferring those without side reactions. Each saddle has a negative curvature in DFT, and was followed down on both sides. A lower path, or another reaction altogether, may exist. Any barrier between the gas and the path's start wasn't searched for in DFT.", "zero_point_terms": "They are harmonic, from the vibrations of 16 atoms at and around the reacting bonds, with all the others held. Each is for r²SCAN+rVV10's own states, and needn't suit a method whose value is between others. None is given for a value whose free molecule isn't wholly among those atoms.", "warnings": "The optimiser's points go through the program's interface for dynamics, which can warn of a trajectory's energy whenever the search jumps to an unrelated structure. A real change of electronic state at a given structure shows against its single point, and is then listed as a doubt."}, "known_errors": ["This sort of step missed our check against measurements. Against 4 measured apparent activation energies, of silanes with silica's OH and of water with Al–CH₃, with zero-point terms added, r²SCAN+rVV10 was off by 0.27 eV on average (31% of their mean size), and too low in 2. On the same structures the error was 0.26 eV (30%) in HSE06-D3(BJ), 0.28 eV (33%) in rev-vdW-DF2, 0.48 eV (56%) in RPBE. Of 5 differences over 0.3 eV between those cases, r²SCAN+rVV10 had the right sign in 3, and was off by 0.45 eV (55%) on average. One reference was measured in supercritical CO₂, and one is our slope through two measured rates. No barrier of a metal precursor, or on a nitride, was checked. As a rough test of energies, one molecule's ligand exchanges in r²SCAN+rVV10 released this share of a whole cycle's measured heat, which includes the film's condensation: 72% for Al₂O₃.", "In 97 random steps of this kind, searched with one potential, a second search with twice the tries found a path more than 0.1 eV lower, or one with no barrier, in 16, where barriers averaged 0.9 eV. Three slower ones hadn't ended, and neither search can find a mechanism that wasn't among its routes.", "On our structures, mostly of non-metals, VASP's single points repeated 133 of r²SCAN+rVV10's barriers to 0.008 eV on average (1% of their mean size), and 159 reaction energies to 0.012 eV (1%). A finer k-mesh moved such values by under 0.01 eV on average (under 1%), and by 0.17 eV at most.", "Energies are electronic ones, extrapolated to no smearing, with no zero-point, thermal or entropy terms and no spin–orbit coupling. They hold for this slab and coverage, and the slab's size wasn't varied for this case."], "doubts": ["Some of these results are doubtful; see the notes after them."], "reacting_bonds": {"site_and_mechanism": "at the grafted Ti, with the molecule's proton passed on by an OH bonded to one Ta", "bonds_to_form": ["Ti102–O130", "H131–O94", "H95–N104"], "bonds_to_break": ["O130–H131", "O94–H95"], "bonds_free_to_break_or_stay": ["Ti102–N104"]}, "outcome": "One saddle was found on the path. The path's largest rise is from the path's end to the products apart.", "values": [{"quantity": "barrier", "definition": "The energy of the saddle less that of the adsorbed complex. The path itself starts 0.56 eV above the latter, and no barrier between those two was calculated. In RPBE, another of the path's saddles or minima gives a larger value, which is the one given.", "eV": {"r²SCAN+rVV10": 0.56, "HSE06-D3(BJ)": 0.4, "rev-vdW-DF2": 0.36, "RPBE": 0.02, "ωB97M-V": 0.53}, "agreement": "The slab's 4 methods with dispersion span 0.20 eV, or 36% of r²SCAN+rVV10's value.", "zero_point_term_to_add_eV": {"r²SCAN+rVV10": -0.07}}, {"quantity": "saddle's energy from the gas", "definition": "The energy of the saddle less that of the reactants apart. It's negative where the saddle lies below the gas's level.", "eV": null}, {"quantity": "reverse barrier", "definition": "The energy of the saddle less that of the path's end.", "eV": {"r²SCAN+rVV10": 0.75, "HSE06-D3(BJ)": 0.61, "rev-vdW-DF2": 0.62, "RPBE": 0.27, "ωB97M-V": 0.8}, "agreement": "The slab's 4 methods with dispersion span 0.19 eV, or 25% of r²SCAN+rVV10's value.", "zero_point_term_to_add_eV": {"r²SCAN+rVV10": -0.13}}, {"quantity": "largest rise", "definition": "Each method's own largest rise from one state to a later one, between the reactants and the products, among the states that it calculated. In r²SCAN+rVV10 it's from the path's end to the products apart.", "eV": {"r²SCAN+rVV10": 0.74, "HSE06-D3(BJ)": 0.63, "rev-vdW-DF2": 0.62, "RPBE": 0.02, "ωB97M-V": 0.69}, "agreement": "The slab's 4 methods with dispersion span 0.12 eV, or 16% of r²SCAN+rVV10's value."}, {"quantity": "adsorption energy", "definition": "The energy of the adsorbed complex less that of the reactants apart. It's negative where the gas binds, before it reacts. Only places near the reacting sites were searched.", "eV": {"r²SCAN+rVV10": -0.88, "HSE06-D3(BJ)": -0.84, "rev-vdW-DF2": -0.81, "RPBE": -0.43, "ωB97M-V": -0.77}, "agreement": "The slab's 4 methods with dispersion agree on the sign, and span 0.11 eV, or 12% of r²SCAN+rVV10's value. RPBE, without dispersion, has the same sign as r²SCAN+rVV10.", "zero_point_term_to_add_eV": {"r²SCAN+rVV10": 0.11}}, {"quantity": "reaction energy", "definition": "The energy of the products apart less that of the reactants apart. It's negative where the step releases energy. The surface after was relaxed from this path's end, and may not be in its lowest form.", "eV": {"r²SCAN+rVV10": -0.32, "HSE06-D3(BJ)": -0.42, "rev-vdW-DF2": -0.45, "RPBE": -1.65, "ωB97M-V": -0.36}, "agreement": "The slab's 4 methods with dispersion agree on the sign, and span 0.13 eV, or 41% of r²SCAN+rVV10's value. RPBE, without dispersion, has the same sign as r²SCAN+rVV10."}, {"quantity": "reaction energy to the lowest product found", "definition": "The same equation's energy, to the lowest product of a separate search over sites and conformers, which a learned potential proposed and DFT relaxed. No path to that product was calculated. This case's series take this value. Its route or site, before it relaxed: with the Ti set on two O of the face's, in a search over the places beside its anchor. In it O64 is bonded to Ta57 and Ta83; O79 is bonded to H131, Ta62 and Ta77; O100 is bonded to H101, Ta83 and Ti102; Ti102 is bonded to O130, N122, O70, O100 and N113; O130 is bonded to H132 and Ti102; H131 is bonded to O79. It's the lower of the two in r²SCAN+rVV10, but in RPBE the product of the plain reaction energy lies lower.", "eV": {"r²SCAN+rVV10": -1.16, "HSE06-D3(BJ)": -1.26, "rev-vdW-DF2": -1.1, "RPBE": -1.23, "ωB97M-V": -1.3}, "agreement": "The slab's 4 methods with dispersion agree on the sign, and span 0.20 eV, or 17% of r²SCAN+rVV10's value. RPBE, without dispersion, has the same sign as r²SCAN+rVV10."}, {"quantity": "reaction energy before anything leaves", "definition": "The energy of the path's end less that of the reactants apart.", "eV": {"r²SCAN+rVV10": -1.06, "HSE06-D3(BJ)": -1.05, "rev-vdW-DF2": -1.07, "RPBE": -1.34, "ωB97M-V": -1.05}, "agreement": "The slab's 4 methods with dispersion agree on the sign, and span 0.02 eV, or 2% of r²SCAN+rVV10's value. RPBE, without dispersion, has the same sign as r²SCAN+rVV10.", "zero_point_term_to_add_eV": {"r²SCAN+rVV10": 0.17}}, {"quantity": "desorption energy of what leaves", "definition": "The energy of the products apart less that of the path's end. It includes the surface's relaxation afterwards, and no barrier to it was searched for.", "eV": {"r²SCAN+rVV10": 0.74, "HSE06-D3(BJ)": 0.63, "rev-vdW-DF2": 0.62, "RPBE": -0.31, "ωB97M-V": 0.69}, "agreement": "The slab's 4 methods with dispersion agree on the sign, and span 0.12 eV, or 16% of r²SCAN+rVV10's value. RPBE, without dispersion, has the opposite sign to r²SCAN+rVV10."}], "rate_constants": {"about": "log₁₀ of rates in s⁻¹ over one saddle at one site, by harmonic transition-state theory. Each takes its method's energies, and r²SCAN+rVV10's quantum vibrations of the atoms that the zero-point terms cover, with those under 50 cm⁻¹ raised to that. The spread is that of the methods with dispersion. It isn't the whole error, since tunnelling, other paths, anharmonic motion and the other atoms' entropy are left out. None is given where a barrier is too low for the theory, or from a molecule that the method binds by under 3kT. They haven't been checked against measurements, and aren't rates of growth or etching.", "tables": [{"of": "From the adsorbed complex over the saddle. The molecule can desorb instead, so this doesn't rank gases by how readily they react. In RPBE another saddle or minimum gives a larger rise, so there the step is probably slower. Another stretch of the step rises by more than this barrier, so the whole step can be slower.", "rates": [{"celsius": 100, "log10_per_second": {"r²SCAN+rVV10": 6.9, "HSE06-D3(BJ)": 9.0, "rev-vdW-DF2": 9.5, "RPBE": null, "ωB97M-V": 7.3}, "spread_in_decades": 2.6}, {"celsius": 200, "log10_per_second": {"r²SCAN+rVV10": 8.4, "HSE06-D3(BJ)": 10.1, "rev-vdW-DF2": 10.5, "RPBE": null, "ωB97M-V": 8.7}, "spread_in_decades": 2.1}, {"celsius": 300, "log10_per_second": {"r²SCAN+rVV10": 9.3, "HSE06-D3(BJ)": 10.7, "rev-vdW-DF2": 11.1, "RPBE": null, "ωB97M-V": 9.6}, "spread_in_decades": 1.8}, {"celsius": 400, "log10_per_second": {"r²SCAN+rVV10": 10.0, "HSE06-D3(BJ)": 11.2, "rev-vdW-DF2": 11.5, "RPBE": null, "ωB97M-V": 10.3}, "spread_in_decades": 1.5}]}, {"of": "Backwards from the path's end over the saddle. The molecule can desorb instead, so this doesn't rank gases by how readily they react.", "rates": [{"celsius": 100, "log10_per_second": {"r²SCAN+rVV10": 5.4, "HSE06-D3(BJ)": 7.2, "rev-vdW-DF2": 7.2, "RPBE": null, "ωB97M-V": 4.7}, "spread_in_decades": 2.5}, {"celsius": 200, "log10_per_second": {"r²SCAN+rVV10": 7.4, "HSE06-D3(BJ)": 8.8, "rev-vdW-DF2": 8.7, "RPBE": null, "ωB97M-V": 6.8}, "spread_in_decades": 2.0}, {"celsius": 300, "log10_per_second": {"r²SCAN+rVV10": 8.6, "HSE06-D3(BJ)": 9.8, "rev-vdW-DF2": 9.7, "RPBE": null, "ωB97M-V": 8.1}, "spread_in_decades": 1.7}, {"celsius": 400, "log10_per_second": {"r²SCAN+rVV10": 9.5, "HSE06-D3(BJ)": 10.5, "rev-vdW-DF2": 10.5, "RPBE": null, "ωB97M-V": 9.1}, "spread_in_decades": 1.4}]}]}, "notes": ["O130–H131 parted between intermediate 1 and the path's end, along a rough scan that rose by 0.02 eV at most and stayed below the highest saddle.", "Where two minima follow each other on the path, the saddle between them wasn't located. They can differ in conformation or in bonding."], "states": {"about": "All of these are r²SCAN+rVV10's, unless a key names another method. An atom's number is its place in the cell, and a bonded neighbour is any atom within about 1.3 times the sum of the covalent radii, which at a saddle can be a mere contact. Energies count from the surface before the step, with any arriving gas far away. An imaginary wavenumber is from DFT's curvature along a direction that the optimiser's model gave, so its size is a lower limit. Stiff vibrations are the harmonic ones above 1300 cm⁻¹, of the atoms around the reacting bonds alone. A slab's gap and edges are those of the whole thin slab at its k-points, surface states and underside included, so they aren't the material's own. Where a molecule has no bound empty level, its LUMO is a state of its box. The dipole is the whole cell's, and is positive where its positive end is on top.", "in_order": [{"state": "the surface before the step", "is": "a minimum", "lengths_Å": {"H95–N104": 2.95, "O94–H95": 1.0, "Ti102–N104": 1.98}, "stiff_vibrations_per_cm": [3053, 3705], "bonded_neighbours_Å": {"O94": "H95 1.00, Ta77 1.89", "H95": "O94 1.00", "Ti102": "N122 1.93, N113 1.94, N104 1.98, O84 2.08, O100 2.11", "N104": "C103 1.46, C105 1.46, Ti102 1.98"}, "bader_charges_e": {"O94": -1.22, "H95": 0.61, "Ti102": 2.17, "N104": -1.21}, "gap_eV": {"r²SCAN+rVV10": 2.18, "HSE06-D3(BJ)": 3.07}, "band_edges_from_the_vacuum_eV": {"r²SCAN+rVV10": {"highest_filled": -4.84, "lowest_empty": -2.66}, "HSE06-D3(BJ)": {"highest_filled": -5.43, "lowest_empty": -2.36}}, "dipole_e_Å": 0.53}, {"state": "the arriving gas", "is": "a molecule of H₂O", "lengths_Å": {"O130–H131": 0.96}, "stiff_vibrations_per_cm": [1642, 3811, 3913], "bonded_neighbours_Å": {"O130": "H131 0.96, H132 0.96", "H131": "O130 0.96"}, "bader_charges_e": {"O130": -1.13, "H131": 0.57}, "homo_lumo_gap_eV": {"r²SCAN+rVV10": 7.22, "HSE06-D3(BJ)": 7.97}}, {"state": "the adsorbed complex", "is": "a minimum off the path, the lowest that was found with the gas whole, which may lie at another site", "energy_eV": -0.88, "lengths_Å": {"O130–H131": 0.96, "O130–H99": 1.56, "H132–O94": 1.68}, "stiff_vibrations_per_cm": [1668, 2988, 3179, 3701, 3846], "bonded_neighbours_Å": {"O94": "H95 1.00, Ta77 1.94", "H99": "O82 1.02", "O130": "H131 0.96, H132 0.99", "H131": "O130 0.96", "H132": "O130 0.99"}, "bader_charges_e": {"O94": -1.25, "H99": 0.66, "O130": -1.2, "H131": 0.58, "H132": 0.65, "sum over the atoms from the gas": 0.02}, "gap_eV": {"r²SCAN+rVV10": 2.16, "HSE06-D3(BJ)": 3.05}, "dipole_e_Å": 0.47}, {"state": "the path's start", "is": "a minimum", "energy_eV": -0.32, "lengths_Å": {"Ti102–O130": 5.33, "H131–O94": 2.02, "H95–N104": 1.6, "O130–H131": 0.97, "O94–H95": 1.04, "Ti102–N104": 2.0}, "stiff_vibrations_per_cm": [1681, 2374, 3575, 3660, 3800], "bonded_neighbours_Å": {"O94": "H95 1.04, Ta77 1.90", "H95": "O94 1.04", "Ti102": "O100 1.82, N122 1.88, N113 1.88, N104 2.00", "N104": "C103 1.46, C105 1.46, Ti102 2.00", "O130": "H132 0.96, H131 0.97", "H131": "O130 0.97"}, "bader_charges_e": {"O94": -1.23, "H95": 0.61, "Ti102": 2.11, "N104": -1.2, "O130": -1.19, "H131": 0.6, "sum over the atoms from the gas": -0.02}, "gap_eV": {"r²SCAN+rVV10": 2.6, "HSE06-D3(BJ)": 3.53}, "dipole_e_Å": 0.62, "other_bonds_since_the_reactants": "O97–H101 formed, and O84–Ti102 and O100–H101 parted"}, {"state": "the saddle", "is": "a saddle", "energy_eV": -0.32, "lengths_Å": {"Ti102–O130": 5.32, "H131–O94": 1.98, "H95–N104": 1.44, "O130–H131": 0.97, "O94–H95": 1.1, "Ti102–N104": 2.03}, "angles_deg": {"H131–O130–Ti102": 45, "N104–Ti102–O130": 61, "O130–H131–O94": 161, "H95–O94–H131": 111, "O94–H95–N104": 172, "Ti102–N104–H95": 115}, "imaginary_wavenumber_per_cm": 128, "stiff_vibrations_per_cm": [1322, 1499, 1690, 3582, 3641, 3802], "bonded_neighbours_Å": {"O94": "H95 1.10, Ta77 1.87", "H95": "O94 1.10", "Ti102": "O100 1.81, N122 1.88, N113 1.88, N104 2.03", "N104": "C103 1.46, C105 1.46, Ti102 2.03", "O130": "H132 0.96, H131 0.97", "H131": "O130 0.97"}, "bader_charges_e": {"O94": -1.21, "H95": 0.59, "Ti102": 2.11, "N104": -1.19, "O130": -1.2, "H131": 0.6}, "gap_eV": {"r²SCAN+rVV10": 2.8, "HSE06-D3(BJ)": 3.74}, "dipole_e_Å": 0.69, "other_bonds_since_the_reactants": "O97–H101 formed, and O84–Ti102 and O100–H101 parted"}, {"state": "intermediate 1", "is": "a minimum", "energy_eV": -0.63, "lengths_Å": {"Ti102–O130": 5.25, "H131–O94": 1.89, "H95–N104": 1.05, "O130–H131": 0.98, "O94–H95": 1.71, "Ti102–N104": 2.14}, "other_bonds_since_the_reactants": "O97–H101 formed, and O84–Ti102 and O100–H101 parted"}, {"state": "the path's end", "is": "a minimum", "energy_eV": -1.06, "lengths_Å": {"Ti102–O130": 1.98, "H131–O94": 1.01, "H95–N104": 1.02, "O130–H131": 1.58, "O94–H95": 2.14, "Ti102–N104": 2.27}, "stiff_vibrations_per_cm": [1337, 1484, 2778, 3372, 3417, 3835], "bonded_neighbours_Å": {"O94": "H131 1.01, Ta77 1.90", "H95": "N104 1.02", "Ti102": "O100 1.83, O130 1.98, N113 1.93, N122 1.95, N104 2.27", "N104": "H95 1.02, C105 1.47, C103 1.47, Ti102 2.27", "O130": "H132 0.96, Ti102 1.98", "H131": "O94 1.01"}, "bader_charges_e": {"O94": -1.24, "H95": 0.41, "Ti102": 2.19, "N104": -1.1, "O130": -1.22, "H131": 0.65}, "gap_eV": {"r²SCAN+rVV10": 2.04, "HSE06-D3(BJ)": 2.95}, "dipole_e_Å": 0.59, "other_bonds_since_the_reactants": "O97–H101 formed, and O84–Ti102 and O100–H101 parted"}, {"state": "the surface after the step", "is": "a minimum", "lengths_Å": {"Ti102–O130": 1.86, "H131–O94": 0.98, "O130–H131": 1.82}, "stiff_vibrations_per_cm": [1351, 3302, 3468, 3801], "bonded_neighbours_Å": {"O94": "H131 0.98, Ta77 1.90", "Ti102": "O100 1.85, O130 1.86, N113 1.88, N122 1.89", "O130": "H132 0.96, Ti102 1.86", "H131": "O94 0.98"}, "bader_charges_e": {"O94": -1.23, "Ti102": 2.16, "O130": -1.19, "H131": 0.64}, "gap_eV": {"r²SCAN+rVV10": 2.57, "HSE06-D3(BJ)": 3.52}, "band_edges_from_the_vacuum_eV": {"r²SCAN+rVV10": {"highest_filled": -5.11, "lowest_empty": -2.54}, "HSE06-D3(BJ)": {"highest_filled": -5.75, "lowest_empty": -2.23}}, "dipole_e_Å": 0.56, "other_bonds_since_the_reactants": "O97–H101 formed, and O84–Ti102 and O100–H101 parted"}, {"state": "the leaving gas", "is": "a molecule of C₂H₇N", "lengths_Å": {"H95–N104": 1.01}, "stiff_vibrations_per_cm": [1476, 3518], "bonded_neighbours_Å": {"H95": "N104 1.01", "N104": "H95 1.01, C103 1.45, C105 1.45"}, "bader_charges_e": {"H95": 0.34, "N104": -1.03}, "homo_lumo_gap_eV": {"r²SCAN+rVV10": 5.14, "HSE06-D3(BJ)": 5.6}}]}, "structures": {"about": "Positions in Å of the reacting groups and the atoms that hold them, with the vacuum along +z. The slab is periodic in its plane, so two bonded atoms may be printed a cell apart. The minima and saddles are r²SCAN+rVV10's.", "the path's start": "Ta77 6.42 0.18 16.06; O94 6.21 0.04 17.94; H95 6.02 -0.87 18.38; O100 3.96 -3.53 16.90; Ti102 4.35 -3.40 18.68; C103 6.11 -1.77 20.49; N104 5.95 -2.28 19.13; C105 7.19 -2.90 18.67; H106 6.90 -1.00 20.52; H107 5.18 -1.32 20.83; H108 6.40 -2.55 21.20; H109 7.08 -3.27 17.64; H110 7.51 -3.73 19.31; H111 8.01 -2.16 18.68; N113 2.93 -2.62 19.63; N122 4.82 -5.13 19.27; O130 3.94 1.89 18.20; H131 4.68 1.28 18.35; H132 3.94 1.97 17.24", "the saddle": "Ta77 6.42 0.17 16.08; O94 6.22 0.02 17.94; H95 6.05 -0.96 18.40; O100 3.96 -3.53 16.91; Ti102 4.36 -3.36 18.66; C103 6.17 -1.79 20.46; N104 6.00 -2.24 19.08; C105 7.23 -2.90 18.61; H106 7.00 -1.07 20.53; H107 5.26 -1.29 20.80; H108 6.40 -2.62 21.14; H109 7.12 -3.23 17.58; H110 7.48 -3.77 19.23; H111 8.08 -2.20 18.67; N113 2.98 -2.50 19.60; N122 4.82 -5.07 19.30; O130 4.05 1.93 18.26; H131 4.77 1.29 18.37; H132 3.99 2.01 17.30", "the path's end": "Ta77 6.40 0.17 16.08; O94 6.22 0.12 17.97; H95 6.57 -1.93 18.46; O100 3.92 -3.65 16.85; Ti102 4.33 -3.39 18.61; C103 6.78 -2.74 20.30; N104 6.52 -2.87 18.86; C105 7.55 -3.69 18.21; H106 7.79 -2.36 20.50; H107 6.05 -2.06 20.74; H108 6.69 -3.73 20.76; H109 7.37 -3.71 17.13; H110 7.51 -4.70 18.60; H111 8.55 -3.29 18.40; N113 2.69 -3.41 19.63; N122 4.78 -5.22 19.12; O130 4.39 -1.44 18.92; H131 5.46 -0.40 18.40; H132 3.53 -1.02 18.90"}, "notes_on_the_results": {"doubts": ["The path's start lies 0.56 eV above the adsorbed complex. No path up to it was converged, so a higher saddle may lie there. Or a much easier way may start from that complex.", "By the path's start, O100–H101 parted too. The equation doesn't show that, and the energies include it.", "Another proposed path, which might be lower, came to nothing in DFT. Its hardest step came after the ligand was freed.", "One of the potential's lowest adsorbed complexes reacted as DFT relaxed it, by this step or another, so there may be a way with no barrier, or a deeper well before the saddle.", "This path's product lies 0.8 eV above the lowest that was found in r²SCAN+rVV10, so the rise to it is this path's alone, and the step's may be far lower."]}, "run_times": ["search for the lowest product with the learned potential PET-MAD and D3(BJ), 2 runs (132 to 139 atoms): 635 to 824 s each on 16 vCPUs (AMD EPYC, Intel Xeon).", "first guesses at the step's saddles with the learned potential PET-MAD and D3(BJ), 2 runs (132 to 139 atoms): 808 to 1,018 s each on 16 vCPUs (AMD EPYC).", "relaxations with a learned potential, and not DFT, 3 runs (122 to 132 atoms): 36 to 67 s each on one shared H100.", "checks of the proposed structures with the learned potential PET-MAD and D3(BJ), 3 runs (132 to 139 atoms): 74 to 3,677 s each on 8 vCPUs (AMD EPYC, Intel Xeon).", "r²SCAN+rVV10 relaxation in our DFT code, with the learned potential PET-MAD choosing the steps, 16 runs (102 to 132 atoms): 64 to 1,000 s each on 16 vCPUs (AMD EPYC, Intel Xeon).", "r²SCAN+rVV10 single point in our DFT code, with a search for lower electronic states, 20 runs (102 to 132 atoms): 101 to 800 s each on 16 vCPUs (AMD EPYC, AMD EPYC 9755, Intel Xeon).", "r²SCAN+rVV10 relaxation of a molecule in our DFT code, with the learned potential PET-MAD choosing the steps (37 atoms): 52 s on 16 vCPUs (AMD EPYC).", "r²SCAN+rVV10 single point of a molecule in our DFT code, with a search for lower electronic states (37 atoms): 44 s on 16 vCPUs (AMD EPYC).", "relaxations with the learned potential PET-MAD and D3(BJ), 2 runs (122 to 129 atoms): 168 to 241 s each on 16 vCPUs (AMD EPYC).", "search for the step's paths with the learned potential PET-MAD and D3(BJ) (132 atoms): 9,430 s on 16 vCPUs (AMD EPYC).", "searches for saddles and their ends with a learned potential, and not DFT, 3 runs (132 atoms): 59 to 557 s each on one shared H100.", "turning groups about their bonds, with no energies: 5 s on 4 vCPUs (Intel Xeon).", "r²SCAN+rVV10 relaxation of a molecule in our DFT code, with the learned potential PET-MAD choosing the steps, 3 runs (3 to 10 atoms): 12 to 46 s each on 8 vCPUs (AMD EPYC, Intel Xeon).", "r²SCAN+rVV10 single point of a molecule in our DFT code, with a search for lower electronic states, 3 runs (3 to 10 atoms): 15 to 25 s each on 8 vCPUs (AMD EPYC).", "r²SCAN+rVV10 search for saddles and their ends in our DFT code, with the learned potential PET-MAD choosing the steps (132 atoms): 10,746 s on 16 vCPUs (Intel Xeon).", "rev-vdW-DF2 single point in our DFT code, with a search for lower electronic states, 2 runs (122 to 129 atoms): 85 to 184 s each on 16 vCPUs (Intel Xeon).", "RPBE single point in our DFT code, with a search for lower electronic states, 2 runs (122 to 129 atoms): 94 to 173 s each on 16 vCPUs (Intel Xeon).", "HSE06-D3(BJ) single point in our DFT code, with a search for lower electronic states, 2 runs (122 to 129 atoms): 24 to 25 s each on one H100.", "ωB97M-V single point in our DFT code, with a search for lower electronic states, 2 runs (122 to 129 atoms): 52 to 58 s each on one H100.", "rev-vdW-DF2 single point of a molecule in our DFT code, with a search for lower electronic states, 2 runs (3 to 10 atoms): 11 to 22 s each on 8 vCPUs (AMD EPYC, AMD EPYC 9755).", "RPBE single point of a molecule in our DFT code, with a search for lower electronic states, 2 runs (3 to 10 atoms): 6 to 20 s each on 8 vCPUs (AMD EPYC, AMD EPYC 9755).", "HSE06-D3(BJ) single point of a molecule in our DFT code, with a search for lower electronic states, 2 runs (3 to 10 atoms): 12 to 32 s each on 8 vCPUs (AMD EPYC, AMD EPYC 9755).", "ωB97M-V single point of a molecule in our DFT code, with a search for lower electronic states, 2 runs (3 to 10 atoms): 34 to 61 s each on 8 vCPUs (AMD EPYC, AMD EPYC 9755).", "rev-vdW-DF2 single points on 5 structures in our DFT code, with a search for lower electronic states (132 atoms): 756 s on 16 vCPUs (AMD EPYC).", "RPBE single points on 5 structures in our DFT code, with a search for lower electronic states (132 atoms): 224 s on 16 vCPUs (AMD EPYC).", "HSE06-D3(BJ) single points on 5 structures in our DFT code, with a search for lower electronic states (132 atoms): 104 s on one H100.", "ωB97M-V single points on 5 structures in our DFT code, with a search for lower electronic states (132 atoms): 344 s on one H100.", "r²SCAN+rVV10 force constants by finite differences in our DFT code, 6 runs (122 to 132 atoms): 860 to 1,785 s each on 16 vCPUs (AMD EPYC, Intel Xeon).", "r²SCAN+rVV10 force constants by finite differences in our DFT code, 2 runs (3 to 10 atoms): 35 to 100 s each on 8 vCPUs (AMD EPYC, AMD EPYC 9755)."]}